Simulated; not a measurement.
{"formula": "C4H5N5O2", "space_group": "P2_1/c", "property": "spin–orbit splittings at the band edges", "method": {"name": "r²SCAN with spin–orbit coupling", "program": "dft", "known_error": "In our tests on 11 semiconductors with no atom heavier than tellurium, r²SCAN's split-off energies were typically 5% under the measured ones (in Carrier and Wei, arXiv:cond-mat/0403409), while its gaps are usually too narrow, and its spin splittings have had only one test against measurement (Sakano et al., arXiv:1205.3005)."}, "notes": ["The bands, and so the gap, were made self-consistent with spin–orbit coupling, with no atom moved.", "The crystal has an inversion, which with time reversal keeps every level twofold, so no band's spins are split.", "Coordinates of k are in the reciprocal axes of the conventional cell.", "The remaining notes are on the crystal's structure and ground state.", "In a crystal of molecules, the gap in r²SCAN+rVV10 was typically 35 to 45% narrower than by G₀W₀ in our tests."], "structure": {"cell": {"a": 3.486, "b": 15.933, "c": 11.147, "beta": 97.9}, "sites": [["C", "4e", 0.0361, 0.188, 0.2118], ["C", "4e", 0.0554, 0.1724, 0.3366], ["C", "4e", 0.1421, 0.1354, 0.1201], ["C", "4e", 0.2153, 0.0984, 0.4055], ["H", "4e", 0.0683, 0.1458, 0.5638], ["H", "4e", 0.309, 0.6483, 0.6934], ["H", "4e", 0.3188, 0.0493, 0.5737], ["H", "4e", 0.3833, 0.0583, 0.8938], ["H", "4e", 0.4601, 0.5187, 0.7196], ["O", "4e", 0.369, 0.0419, 0.3518], ["O", "4e", 0.5698, 0.5691, 0.6889], ["N", "4e", 0.0831, 0.7399, 0.113], ["N", "4e", 0.1122, 0.7347, 0.811], ["N", "4e", 0.1754, 0.7079, 0.7038], ["N", "4e", 0.193, 0.0979, 0.5233], ["N", "4e", 0.2303, 0.0908, 0.047]], "relaxed_in": "r²SCAN+rVV10", "starting_structure": "a measured one from the Crystallography Open Database"}, "values": {"r²SCAN_gap_without_the_coupling_eV": 4.14, "r²SCAN_gap_with_the_coupling_eV": 4.14, "valence_top_at": "Γ", "conduction_bottom_at": "zone-boundary point k = (0.5, 0, 0)", "valence_spin_splitting_meV": 0, "valence_spin_splitting_coefficient_α_eV_Å": 0, "conduction_spin_splitting_meV": 0, "conduction_spin_splitting_coefficient_α_eV_Å": 0}, "ground_state": {"method": "r²SCAN+rVV10", "program": "dft", "energy_above_hull_meV_per_atom": 227, "magnetic_order": "none"}, "notes_on_the_results": {"notes": ["Without the coupling, neither edge is a threefold level that lies clear of the other bands, so no split-off energy is given.", "The remaining notes are on the crystal's structure and ground state.", "Its volume ends 9% smaller than in the measured structure from which it began. The calculation leaves out thermal and zero-point expansion."]}, "run_times": {"this_property": ["r²SCAN single point, 2 runs (64 atoms): 11 s (16 k-points) and 26 s (72 k-points) on 16 vCPUs (Intel Xeon).", "r²SCAN single point with band energies, 2 runs (64 atoms, 16 k-points): 24 s (bands at 54 k-points) and 25 s (bands at 10 k-points) on 16 vCPUs (Intel Xeon).", "r²SCAN+SOC single point with band energies (64 atoms, 16 k-points, with a search for the band edges over many further k-points): 34 s on 16 vCPUs (Intel Xeon).", "Together these used 32 vCPU-minutes."]}}